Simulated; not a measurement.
{"formula": "CrXeF6", "space_group": "P2_1/c", "property": "electronic permittivity and Born charges", "method": {"name": "HSE06 perturbation theory, with the ions held, on the structure from r²SCAN+U+rVV10 (U = 1 eV on Cr), in its magnetic order", "program": "dft", "known_error": "In our tests of HSE06 on 15 magnetic insulators, beside four in which it gave no value or didn't finish, the electronic permittivity was typically 6% from the measured one, and no crystal's mean error was much over 10%, except in two compounds of Eu, whose values were 20 and 51% too high, but no tested crystal was made of layers or chains."}, "notes": ["The indices and the reflectance, at normal incidence, hold well below the gap and above the vibrations, and the polarisability is by Clausius and Mossotti's relation. A single permittivity is a mean over directions, and the single index and the reflectance follow from the mean electronic permittivity. The principal indices are listed lowest first, and the birefringence is their spread.", "Tensors have x along a and y in the plane of a and b, and a Born tensor is that of the atom at its site's listed position, with a row for each direction of the field. An element's sites are numbered in the structure's order.", "The structure's stability wasn't tested in HSE06.", "The values leave out spin–orbit coupling.", "The remaining notes are on the crystal's structure and ground state.", "In our tests on five chlorides and bromides, the gap in r²SCAN with a U was up to 1.5 eV too narrow. We have tested no fluoride, whose gap may be several eV too narrow.", "r²SCAN+U+rVV10 can choose the wrong magnetic order, or give one to a crystal that really has none."], "structure": {"cell": {"a": 7.339, "b": 7.192, "c": 12.325, "beta": 126.73}, "sites": [["Cr", "4e", 0.0119, 0.0942, 0.259], ["Xe", "4e", 0.3801, 0.6544, 0.6126], ["F", "4e", 0.0316, 0.1524, 0.8104], ["F", "4e", 0.1037, 0.1553, 0.1602], ["F", "4e", 0.1593, 0.549, 0.1887], ["F", "4e", 0.2715, 0.0475, 0.4087], ["F", "4e", 0.2953, 0.6488, 0.4147], ["F", "4e", 0.4744, 0.6508, 0.7973]], "relaxed_in": "r²SCAN+U+rVV10 (U = 1 eV on Cr)", "starting_structure": "a measured one from the Crystallography Open Database"}, "values": {"electronic_permittivity": 2.45, "refractive_index": 1.57, "principal_refractive_indices": [1.482, 1.516, 1.693], "birefringence": 0.21, "reflectance_below_the_gap": 0.049, "electronic_polarisability_Å3_per_formula_unit": 10.2, "electronic_permittivity_tensor": [[2.35, 0, -0.17], [0, 2.2, 0], [-0.17, 0, 2.81]], "born_charges_e": [{"site": "Cr", "mean": 3.94, "tensor": [[3.68, 0.14, -0.19], [-0.09, 4.11, 0.25], [0.52, -0.3, 4.02]]}, {"site": "Xe", "mean": 2.18, "tensor": [[1.64, -0.1, -0.67], [-0.07, 1.17, 0.07], [-0.97, 0.03, 3.73]]}, {"site": "F1", "mean": -1.16, "tensor": [[-0.42, -0.05, 0.03], [-0.03, -2.57, -0.07], [-0.01, 0.12, -0.5]]}, {"site": "F2", "mean": -0.93, "tensor": [[-1.27, -0.14, 0.43], [-0.18, -0.64, 0.08], [0.31, 0.07, -0.89]]}, {"site": "F3", "mean": -1.01, "tensor": [[-1.68, 0.15, 0.34], [0.16, -0.64, 0.02], [0.27, 0, -0.7]]}, {"site": "F4", "mean": -0.9, "tensor": [[-0.71, 0.06, -0.48], [0.08, -0.54, 0.23], [-0.55, 0.25, -1.47]]}, {"site": "F5", "mean": -1.3, "tensor": [[-0.71, 0.03, 0.17], [-0.02, -0.5, -0.16], [-0.02, -0.21, -2.7]]}, {"site": "F6", "mean": -0.81, "tensor": [[-0.54, 0.02, 0.36], [0.01, -0.39, -0.04], [0.44, 0, -1.49]]}]}, "ground_state": {"method": "r²SCAN+U+rVV10", "program": "dft", "energy_above_hull_meV_per_atom": 4, "magnetic_order": "antiferromagnetic"}, "notes_on_the_results": {"notes": ["The remaining notes are on the crystal's structure and ground state.", "Its volume ends 5% smaller than in the measured structure from which it began. The calculation leaves out thermal and zero-point expansion."]}, "run_times": {"this_property": ["HSE06 single point (32 atoms, 8 k-points, spin-polarised): 6.4 min on 16 vCPUs (Intel Xeon).", "HSE06 DFPT permittivity and Born charges with their ground state (32 atoms, 8 k-points, further k-points of its own for the field's response, spin-polarised): 14 min on 32 vCPUs (Intel Xeon).", "Together these used 9.3 vCPU-hours."]}}